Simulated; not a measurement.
{"formula": "Pb2BiVO6", "space_group": "P2_1/c", "property": "electric field gradients and quadrupole couplings", "method": {"name": "r²SCAN+rVV10", "program": "dft", "known_error": "In our tests on 74 crystals, 83 quadrupole couplings of various elements lay typically 10% from the measured ones, and within 25% four times in five, though small ones can be far off."}, "notes": ["The gradients are for atoms at rest. Vzz is the tensor's principal value of largest size. A coupling is the size of eQVzz/h, for the isotope's tabulated quadrupole moment Q (Stone, IAEA, INDC(NDS)-0833, 2021, and for Bi arXiv:2503.19488). A site's number counts its element's sites in the structure's order. The gradients are calculated with harder PAW data than usual, which can change the gradients at elements other than Bi by about a tenth.", "Spin–orbit coupling is left out, which can move the gradients at and beside Pb and Bi. In our tests it moved some heavy elements' by next to nothing, and Bi's in Bi₂Se₃ by over half.", "The remaining notes are on the crystal's structure and ground state.", "Without spin–orbit coupling, a wide gap in r²SCAN+rVV10 of an oxide of Bi is typically within about 10% of the measured edge of absorption.", "With spin–orbit coupling a gap in r²SCAN+rVV10 is usually too narrow, so it needn't be nearer the real one than the gap without."], "caution": "Some of these results are doubtful; see the notes after them.", "values": {"sites": {"Pb1": {"Vzz_1e21_V_per_m2": -18.5, "asymmetry": 0.35}, "Pb2": {"Vzz_1e21_V_per_m2": -23.9, "asymmetry": 0.37}, "Pb3": {"Vzz_1e21_V_per_m2": -47.4, "asymmetry": 0.21}, "Pb4": {"Vzz_1e21_V_per_m2": -31.7, "asymmetry": 0.22}, "Bi1": {"Vzz_1e21_V_per_m2": -19.9, "asymmetry": 0.63, "Vzz_axis": "at 49° to its shortest bond (to O)", "isotope": "209Bi", "quadrupole_coupling_size_MHz": 203, "highest_NQR_line_MHz": 32.8}, "Bi2": {"Vzz_1e21_V_per_m2": -36.8, "asymmetry": 0.55, "Vzz_axis": "at 22° to its shortest bond (to O)", "isotope": "209Bi", "quadrupole_coupling_size_MHz": 376, "highest_NQR_line_MHz": 61.1}, "V1": {"Vzz_1e21_V_per_m2": 0.41, "asymmetry": 0.69, "isotope": "51V", "quadrupole_coupling_size_MHz": 0.518, "highest_NQR_line_MHz": 0.106}, "V2": {"Vzz_1e21_V_per_m2": 2.41, "asymmetry": 0.92, "isotope": "51V", "quadrupole_coupling_size_MHz": 3.03, "highest_NQR_line_MHz": 0.59}, "O1": {"Vzz_1e21_V_per_m2": 1.2, "asymmetry": 0.7, "isotope": "17O", "quadrupole_coupling_size_MHz": 0.741, "highest_NQR_line_MHz": 0.206}, "O2": {"Vzz_1e21_V_per_m2": 3.73, "asymmetry": 0.35, "isotope": "17O", "quadrupole_coupling_size_MHz": 2.31, "highest_NQR_line_MHz": 0.677}, "O3": {"Vzz_1e21_V_per_m2": -0.87, "asymmetry": 0.44, "isotope": "17O", "quadrupole_coupling_size_MHz": 0.537, "highest_NQR_line_MHz": 0.156}, "O4": {"Vzz_1e21_V_per_m2": 0.99, "asymmetry": 0.65, "isotope": "17O", "quadrupole_coupling_size_MHz": 0.61, "highest_NQR_line_MHz": 0.171}, "O5": {"Vzz_1e21_V_per_m2": 2.79, "asymmetry": 0.83, "isotope": "17O", "quadrupole_coupling_size_MHz": 1.73, "highest_NQR_line_MHz": 0.469}, "O6": {"Vzz_1e21_V_per_m2": -1.6, "asymmetry": 0.28, "isotope": "17O", "quadrupole_coupling_size_MHz": 0.989, "highest_NQR_line_MHz": 0.292}, "O7": {"Vzz_1e21_V_per_m2": -1.92, "asymmetry": 0.76, "isotope": "17O", "quadrupole_coupling_size_MHz": 1.19, "highest_NQR_line_MHz": 0.327}, "O8": {"Vzz_1e21_V_per_m2": -1.36, "asymmetry": 0.9, "isotope": "17O", "quadrupole_coupling_size_MHz": 0.841, "highest_NQR_line_MHz": 0.226}, "O9": {"Vzz_1e21_V_per_m2": -3.45, "asymmetry": 0.26, "isotope": "17O", "quadrupole_coupling_size_MHz": 2.13, "highest_NQR_line_MHz": 0.632}, "O10": {"Vzz_1e21_V_per_m2": 2.19, "asymmetry": 0.83, "isotope": "17O", "quadrupole_coupling_size_MHz": 1.36, "highest_NQR_line_MHz": 0.369}, "O11": {"Vzz_1e21_V_per_m2": -2.61, "asymmetry": 0.84, "isotope": "17O", "quadrupole_coupling_size_MHz": 1.61, "highest_NQR_line_MHz": 0.438}, "O12": {"Vzz_1e21_V_per_m2": 3.82, "asymmetry": 0.92, "isotope": "17O", "quadrupole_coupling_size_MHz": 2.36, "highest_NQR_line_MHz": 0.634}}}, "structure": {"cell": {"a": 7.736, "b": 5.723, "c": 29.405, "beta": 100.4}, "sites": [["Pb", "4e", 0.0857, 0.2111, 0.3225], ["Pb", "4e", 0.1532, 0.2239, 0.5757], ["Pb", "4e", 0.3143, 0.713, 0.2698], ["Pb", "4e", 0.362, 0.7411, 0.524], ["Bi", "4e", 0.3642, 0.7436, 0.8922], ["Bi", "4e", 0.4228, 0.7446, 0.6498], ["V", "4e", 0.1284, 0.2377, 0.9507], ["V", "4e", 0.177, 0.212, 0.1894], ["O", "4e", 0.0144, 0.2455, 0.72], ["O", "4e", 0.0872, 0.7435, 0.0427], ["O", "4e", 0.1198, 0.5073, 0.6496], ["O", "4e", 0.179, 0.5476, 0.4467], ["O", "4e", 0.1616, 0.1168, 0.4015], ["O", "4e", 0.1927, 0.0439, 0.6562], ["O", "4e", 0.2664, 0.1496, 0.4983], ["O", "4e", 0.3218, 0.0199, 0.8353], ["O", "4e", 0.3637, 0.5346, 0.8283], ["O", "4e", 0.3746, 0.1391, 0.2238], ["O", "4e", 0.4007, 0.0265, 0.0919], ["O", "4e", 0.417, 0.531, 0.0899]], "relaxed_in": "r²SCAN+rVV10", "starting_structure": "a calculated one from the Materials Project"}, "ground_state": {"method": "r²SCAN+rVV10", "program": "dft", "energy_above_hull_meV_per_atom": 0, "magnetic_order": "none"}, "notes_on_the_results": {"notes": ["By Löwdin's projections, Bi1's p orbital along the axis of Vzz holds 0.61 electrons, and the two across it 0.52 each on average; Bi2's p orbital along the axis of Vzz holds 0.61 electrons, and the two across it 0.52 each on average. These counts move charge from anions to cations, so they compare only between sites with like neighbours, and to about 0.03 electron. In our tests an imbalance of under 0.2 electron followed the gradient poorly.", "Where the asymmetry is near 1, Vzz's sign and axis say little.", "The remaining notes are on the crystal's structure and ground state.", "An estimate puts this formula's other structure higher. It rests on a stored DFT result in the DFT code's r²SCAN, shifted by a fit to the scale of the DFT code's r²SCAN+rVV10. Only the shift depends on a structure that a learned potential relaxed.", "The ground state's band edges weren't searched for again with spin–orbit coupling, so its gap with that may be too wide."]}, "run_times": {"this_property": ["r²SCAN+rVV10 single point with electric field gradients (80 atoms, 32 k-points, 800 eV cutoff): 3.2 min on 16 vCPUs (AMD EPYC).", "r²SCAN+rVV10 single point (80 atoms, 32 k-points): 82 s on 16 vCPUs (AMD EPYC).", "Together these used 73 vCPU-minutes."]}}